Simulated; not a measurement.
{"formula": "Mg4RuIrGe2", "space_group": "P-6m2", "property": "relaxed structure and formation energy", "method": {"name": "r²SCAN", "program": "dft", "known_error": "On alloys and other crystals with few anions or none in our tests, it missed measured formation enthalpies by 0.05 eV per atom and volumes by 1.5% on average. Its competing phases and elements may have used any of our builds. Put on one zero, their energies agreed within 0.13 meV per atom in nine of ten, but about one magnetic run in fifty ended in another state."}, "notes": ["A learned potential took the relaxation's first steps, and DFT finished it. No distortion of lower symmetry was looked for, except any that an order of spins or orbitals brings, so the crystal may be unstable against one.", "The values with spin–orbit coupling rest on a further run, with no atom moved. All the others leave it out.", "The hull is built from a list of measured and predicted phases of these elements, in the same method. Most of those were relaxed by a learned potential and then loosely by DFT, which in a few left the potential's cell as it was.", "In our tests the cohesive energies of 22 transition metals missed by 0.4 eV per atom on average, and a compound carries its elements' errors in proportion.", "The states at the Fermi level are averaged over about 0.1 eV.", "A label such as Mg1 counts that element's sites, in the structure's order.", "Our list of phases has no other structure of this formula, so none was compared."], "values": {"formation_energy_eV_per_atom": -0.39, "energy_above_hull_meV_per_atom": 27, "cohesive_energy_eV_per_atom": 3.89, "band_gap_eV": 0.0, "states_at_fermi_level_per_eV_per_atom": 0.51, "unenhanced_sommerfeld_coefficient_mJ_per_K2_per_mol_of_atoms": 1.21, "density_g_per_cm3": 6.4, "volume_Å3_per_atom": 17.39, "magnetic_order": "none", "formation_energy_with_spin_orbit_eV_per_atom": -0.385, "band_gap_with_spin_orbit_eV": 0.0, "states_at_fermi_level_with_spin_orbit_per_eV_per_atom": 0.5, "dimensions_of_bonding": 3, "is_polar": false, "nearest_neighbours_Å": {"Ir–Ge": 2.46, "Ru–Ge": 2.46, "Mg–Mg": 2.85}, "neighbours": {"Mg1": "4 Mg (3 at 2.85 and 1 at 2.97 Å), 3 Ir at 2.87 Å, 3 Ge at 2.87 Å and 1 Ru at 2.95 Å", "Mg2": "4 Mg (3 at 2.85 and 1 at 2.99 Å), 3 Ru at 2.88 Å, 3 Ge at 2.88 Å and 1 Ir at 2.94 Å", "Ru": "3 Ge at 2.46 Å and 8 Mg (6 at 2.88 and 2 at 2.95 Å)", "Ir": "3 Ge at 2.46 Å and 8 Mg (6 at 2.87 and 2 at 2.94 Å)", "Ge1": "3 Ru at 2.46 Å and 6 Mg at 2.88 Å", "Ge2": "3 Ir at 2.46 Å and 6 Mg at 2.87 Å"}, "lowest_mixture_of_other_formulas": [{"formula": "MgRuGe", "space_group": "P4/nmm", "share_of_atoms": 0.375, "formation_energy_eV_per_atom": -0.371, "structure_is_from": "OQMD"}, {"formula": "Mg2IrGe", "space_group": "P6_3/mmc", "share_of_atoms": 0.333, "formation_energy_eV_per_atom": -0.527, "structure_is_from": "OQMD"}, {"formula": "Mg3Ir", "space_group": "P6_3cm", "share_of_atoms": 0.167, "formation_energy_eV_per_atom": -0.35, "structure_is_from": "the Materials Project"}, {"formula": "Mg2Ge", "space_group": "Fm-3m", "share_of_atoms": 0.125, "formation_energy_eV_per_atom": -0.351, "structure_is_from": "the Materials Project"}], "energy_above_that_mixture_meV_per_atom": 27}, "structure": {"cell": {"a": 4.255, "c": 8.87}, "sites": [["Mg", "2g", 0, 0, 0.3325], ["Mg", "2h", "1/3", "2/3", 0.1685], ["Ru", "1a", 0, 0, 0], ["Ir", "1d", "1/3", "2/3", 0.5], ["Ge", "1e", "2/3", "1/3", 0], ["Ge", "1f", "2/3", "1/3", 0.5]], "relaxed_in": "r²SCAN", "before_relaxation": {"source": "a calculated one from the Open Quantum Materials Database", "space_group": "P-6m2", "cell": {"a": 4.296, "c": 8.848}, "sites": [["Mg", "2g", 0, 0, 0.3308], ["Mg", "2h", "1/3", "2/3", 0.1692], ["Ru", "1a", 0, 0, 0], ["Ir", "1d", "1/3", "2/3", 0.5], ["Ge", "1e", "2/3", "1/3", 0], ["Ge", "1f", "2/3", "1/3", 0.5]]}}, "notes_on_the_results": {"notes": ["The formation energy is relative to hcp Mg, hcp Ru, fcc Ir and diamond Ge.", "No lower state came from starting with parallel or opposed spins."]}, "run_times": {"relaxation_and_ground_state": ["The learned potential PET-MAD, first guess at the structure, which DFT may not use (8 atoms): 13 s on 4 vCPUs (AMD EPYC).", "r²SCAN single point, 6 runs: from 9 s (8 atoms, 256 k-points, light settings) to 28 s (16 atoms, 128 k-points, spin-polarised, light settings) on 4 vCPUs (AMD EPYC), summing to 1.7 min.", "r²SCAN single point, 2 runs (16 atoms, 128 k-points, spin-polarised, light settings): 16 s each on 16 vCPUs (AMD EPYC).", "r²SCAN relaxation (8 atoms, 405 k-points, 5 steps): 15 s on 4 vCPUs (AMD EPYC).", "r²SCAN relaxation (8 atoms, 864 k-points, 5 steps): 13 s on 16 vCPUs (AMD EPYC).", "r²SCAN single point with band energies (8 atoms, 405 k-points, bands at 158 k-points): 31 s on 4 vCPUs (AMD EPYC).", "r²SCAN single point with density of states (8 atoms, 196 k-points, 1,568-point k-mesh for the density of states): 18 s on 4 vCPUs (AMD EPYC).", "r²SCAN+SOC single point with density of states (8 atoms, 196 k-points, 1,568-point k-mesh for the density of states): 18 s on 16 vCPUs (AMD EPYC).", "Together these used 29 vCPU-minutes."]}}